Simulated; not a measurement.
{"formula": "Cu10ZnFe4Sn5S20", "space_group": "I-42m", "property": "band gap and magnetic moments under pressure", "method": {"name": "r²SCAN, from cells of slightly less and more volume with the shape and atoms relaxed, at 0 K", "program": "dft", "known_error": "In our tests of r²SCAN on nine mostly stiff crystals without moments, the gap's dE/d ln V was on average 1.0 eV from the measured one and its dE/dP 7 meV per GPa, though a soft crystal's error per GPa can be many times that, and those tests say nothing of a magnet's slopes."}, "notes": ["The slopes leave out spin–orbit coupling, which can change them.", "The remaining notes are on the crystal's structure and ground state.", "r²SCAN can choose the wrong magnetic order, or give one to a crystal that really has none."], "caution": "The crystal's structure or ground state is in some doubt; see the notes after the results.", "values": {"gap_slope_with_pressure_meV_per_GPa": 18.4, "gap_slope_with_log_volume_eV": -1.41, "least_direct_gap_slope_with_log_volume_eV": null, "log_moment_slope_with_log_volume": 0.18, "hydrostatic_bulk_modulus_GPa": 76.6}, "structure": {"cell": {"a": 5.439, "c": 53.36}, "sites": [["Cu", "4d", 0, 0.5, 0.25], ["Cu", "8h", 0, 0.5, 0.0505], ["Cu", "8h", 0, 0.5, 0.1502], ["Zn", "2a", 0, 0, 0], ["Fe", "4e", 0, 0, 0.2001], ["Fe", "4e", 0, 0, 0.3997], ["Sn", "2b", 0, 0, 0.5], ["Sn", "4e", 0, 0, 0.1004], ["Sn", "4e", 0, 0, 0.2999], ["S", "8i", 0.2389, 0.2389, 0.1737], ["S", "8i", 0.239, 0.239, 0.7735], ["S", "8i", 0.2387, 0.2387, 0.3733], ["S", "8i", 0.2396, 0.2396, 0.5739], ["S", "8i", 0.2424, 0.2424, 0.9732]], "relaxed_in": "r²SCAN", "starting_structure": "a calculated one from the Materials Project"}, "ground_state": {"method": "r²SCAN", "program": "dft", "energy_above_hull_meV_per_atom": 17, "band_gap_eV": 0.46, "band_gap_with_spin_orbit_eV": 0.46, "magnetic_order": "antiferromagnetic"}, "notes_on_the_results": {"notes": ["With 2% less and more volume (steps of 0.02 in ln V), and the shape and atoms relaxed, in the same magnetic order, the pressure changes by +1.60 and −1.46 GPa, which is a bulk modulus of 76.6 GPa. Each 1% of volume changes a by 0.31% and c by 0.38%.", "The r²SCAN gap changes by +28 meV when squeezed and by −29 meV when stretched, so dE/d ln V is −1.41 eV and dE/dP is 18.4 meV per GPa.", "The least direct gap is given no slope, since the cell folds the bands of a smaller one.", "The integral of the spin density's size, which is 0.40 μB per atom, changes by −0.37% when squeezed and by +0.35% when stretched, so d ln m/d ln V is 0.18.", "The remaining notes are on the crystal's structure and ground state.", "Without a U, the gap in r²SCAN of a compound with moments on an open d shell can be several times too narrow."]}, "run_times": {"this_property": ["r²SCAN relaxation in a fixed cell, 6 runs (80 atoms, 30 k-points, spin-polarised): from 5.4 min (1 step) to 15 min (4 steps) on 16 vCPUs (Intel Xeon), summing to 64 min.", "r²SCAN single point with band energies, 3 runs (80 atoms, 30 k-points, bands at 22 k-points, spin-polarised): 7.2 to 10 min each on 16 vCPUs (Intel Xeon), summing to 25 min.", "Together these used 24 vCPU-hours."]}}